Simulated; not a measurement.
{"formula": "Y2Ir3Al", "space_group": "R-3m", "property": "plasma frequency and Fermi velocity", "method": {"name": "r²SCAN", "program": "The DFT code and BoltzTraP2 26.3.1", "known_error": "In our tests on 28 metals, its plasma frequencies missed the measured ones by 13% in the median and were mostly too high, most of all in the magnets Fe and FeSn, at 1.7 and 2.6 times the measured."}, "notes": ["BoltzTraP2 interpolated the bands from 1652 irreducible k-points. The sums over the Fermi surface are at 300 K, without spin–orbit coupling. The plasma frequency is Drude's, unscreened. All electrons are taken to have one mean free path λ, which isn't calculated. Correlations that make electrons heavier are left out."], "structure": {"cell": {"a": 5.572, "c": 11.931}, "sites": [["Y", "6c", 0, 0, 0.3726], ["Ir", "9d", 0.5, 0, 0.5], ["Al", "3a", 0, 0, 0]], "relaxed_in": "r²SCAN", "starting_structure": "a calculated one from the Alexandria database"}, "values": {"plasma_frequency_eV": 4.19, "rms_fermi_velocity_1e5_m_per_s": 5.16, "resistivity_times_mean_free_path_1e-16_ohm_m2": 15.1, "lowest_plasma_frequency_eV": 3.4, "highest_plasma_frequency_eV": 5.42, "resistivity_times_mean_free_path_along_best_axis_1e-16_ohm_m2": 9.83, "resistivity_times_mean_free_path_along_worst_axis_1e-16_ohm_m2": 20.7}, "ground_state": {"method": "r²SCAN", "program": "dft", "energy_above_hull_meV_per_atom": 0, "magnetic_order": "none"}, "notes_on_the_results": {"notes": ["The plasma frequency is 3.40 eV in the ab plane and 5.42 along c, with a root mean square of 4.19. On their own k-mesh, these sums have 0.45 states per eV and atom at the Fermi level.", "The resistivity times λ is 20.7 × 10⁻¹⁶ Ω m² in the ab plane and 9.83 along c, with a harmonic mean of 15.1."]}, "run_times": {"this_property": ["r²SCAN single point with band energies, 2 runs (6 atoms, 484 k-points): 11 s (bands at 85 k-points) and 16 s (bands at 231 k-points) on 4 vCPUs (AMD EPYC).", "r²SCAN single point with band energies, 5 runs (6 atoms, 484 k-points): from 7 s (bands at 320 k-points) to 32 s (bands at 1,652 k-points) on 16 vCPUs (AMD EPYC), summing to 67 s.", "BoltzTraP2, band interpolation and Boltzmann transport, 4 runs (6 atoms, 5 bands): from 4 s (85 irreducible k-points) to 17 s (1,652 irreducible k-points) on 4 vCPUs (Intel Xeon), summing to 30 s.", "Together these used 22 vCPU-minutes."]}}